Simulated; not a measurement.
{"formula": "ZrGeTe4", "space_group": "Cmc2_1", "property": "relaxed structure and ground state", "method": {"name": "OFR2", "program": "VASP 6.6.1", "in_general": "The crystal is relaxed with density functional theory in VASP, a plane-wave PAW code, using OFR2, a meta-GGA functional that takes the density's Laplacian in place of the orbitals' kinetic energy, with spin. DFT starts from a learned potential's guess (PET-MAD or PET-OMat) where that lies near the starting structure, and from the starting structure too where the guess goes far. A few collinear magnetic orders are tried wherever a moment survives, and the relaxation keeps the starting symmetry unless such an order lowers it. All this is at 0 K, for perfectly ordered crystals, without zero-point energy, spin–orbit coupling, a Hubbard U or long-range dispersion forces. VASP gives the energies, forces and stresses, and our own optimiser moves the atoms and the cell, with the stress corrected for the finite cutoff. In our tests 14 of 17 magnets with up to four atoms gave a result, for 4 to 38 core-hours each, and most larger ones hadn't after three hours on 16 CPUs. Its stress missed its energy's slope by enough to move the volumes of elemental H, Mn and Fe by 4 to 5%, and its forces on Zr were noisy by up to 0.08 eV/Å. Two elements that it doesn't take here converged in it to energies that seem too low by over 0.1 eV per atom, and a compound could do the same.", "caveats": ["Spin–orbit coupling, which is left out, may narrow or close this gap. In our tests on 257 tellurides, pooled over methods from PBE and r²SCAN to hybrids and G₀W₀, it took 0.2 eV off the gap in the median, and up to 0.6.", "In our tests this functional took one or more elements, which it isn't run on, to energies that seem too low by over 0.1 eV per atom. A compound could do the same."]}, "structure": {"cell": {"a": 3.984, "b": 16.182, "c": 10.987}, "sites": [["Zr", "4a", 0, 0.1532, 0], ["Ge", "4a", 0, 0.2717, 0.1896], ["Te", "4a", 0, 0.1207, 0.7255], ["Te", "4a", 0, 0.2218, 0.423], ["Te", "4a", 0, 0.3985, 0.6868], ["Te", "4a", 0, 0.4804, 0.4682]], "relaxed_in": "OFR2", "starting_structure": "a measured one from the Crystallography Open Database", "before_relaxation": {"space_group": "Cmc2_1", "cell": {"a": 3.979, "b": 15.93, "c": 10.996}, "sites": [["Zr", "4a", 0, 0.1516, 0], ["Ge", "4a", 0, 0.2722, 0.1904], ["Te", "4a", 0, 0.1187, 0.7267], ["Te", "4a", 0, 0.221, 0.4236], ["Te", "4a", 0, 0.4, 0.6875], ["Te", "4a", 0, 0.4846, 0.4709]]}}, "values": {"volume_Å3_per_atom": 29.51, "density_g_per_cm3": 6.32, "formation_energy_eV_per_atom": -0.567, "band_gap_eV": 0.39, "least_direct_gap_eV": 0.48, "magnetic_order": "none"}, "measured": ["Measured at 150 K: a = 3.979 Å, b = 15.930 Å and c = 10.996 Å (Lee et al., Acta Crystallographica E, 2007; COD 2215468). The relaxed volume is 1.6% larger. In the measured cell, the relaxed fractional coordinates put every atom within 0.07 Å of its measured place."], "notes_on_the_results": {"notes": ["Relaxed ZrGeTe₄: space group Cmc2_1, 12 atoms in the primitive cell, 29.51 Å³ per atom, 6.32 g/cm³", "Neighbours: Zr has 1 Ge at 2.83 Å and 7 Te (4 at 2.96, 2 at 2.98 and 1 at 3.06 Å). Ge has 5 Te (2 at 2.68, 1 at 2.69 and 2 at 3.40 Å) and 1 Zr at 2.83 Å [2 more Te at 3.54 Å]. Te1 has 2 Ge at 2.68 Å (96° apart) and 1 Zr at 3.06 Å. Te2 has 1 Ge at 2.69 Å and 2 Zr at 2.96 Å. Te3 has 1 Te at 2.74 Å, 2 Zr at 2.98 Å and 2 Ge at 3.40 Å. Te4 has 1 Te at 2.74 Å and 2 Zr at 2.96 Å. The shortest Zr–Zr distance is 3.98 Å and Ge–Ge 3.98 Å.", "The strongest bonds, judged by their lengths, form layers, and the shortest contact between those is Te–Te at 3.66 Å.", "DFT ends in this structure both from the starting structure and from a learned potential's guess.", "Formation energy: −0.567 eV per atom, from hcp Zr (space group P6_3/mmc), Ge (space group Fd-3m) and trigonal Te (space group P3_121).", "Magnetism: no moments survive from a start with parallel spins.", "Band gap (OFR2): 0.39 eV, indirect, from the zone-boundary point k = (0, 1, 0) to the zone-boundary point k = (0, 0, 0.5). The least direct gap is 0.48 eV, at the zone-boundary point k = (0, 1, 0). Spin–orbit coupling, which is left out, may narrow or close this gap. In our tests on 257 tellurides, pooled over methods from PBE and r²SCAN to hybrids and G₀W₀, it took 0.2 eV off the gap in the median, and up to 0.6. Here k is in the reciprocal axes of the conventional cell."]}, "run_times": {"this_calculation": ["VASP, OFR2 single point, 2 runs (12 atoms, 20 k-points, spin-polarised, light settings): 22 to 34 min each on 4 vCPUs (AMD EPYC).", "VASP, OFR2 single point, 2 runs (12 atoms, 80 k-points): 22 to 29 min each on 16 vCPUs.", "The learned potential PET-OMat, finite-difference Hessian to precondition DFT's relaxation, 4 runs (12 atoms): 10 to 12 s each on 4 vCPUs (AMD EPYC), summing to 43 s.", "VASP, OFR2 relaxation, unconverged (12 atoms, 48 k-points, 26 steps): 70 min on 16 vCPUs (Intel Xeon).", "VASP, OFR2 relaxation, 3 runs (12 atoms): from 23 min (20 k-points, 22 steps) to 39 min (81 k-points, 13 steps) on 16 vCPUs (Intel Xeon), summing to 86 min.", "VASP, OFR2 single point with band energies (12 atoms, 81 k-points, bands at 119 k-points): 23 min on 16 vCPUs (Intel Xeon).", "Together these used 65 vCPU-hours."]}}